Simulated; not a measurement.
{"formula": "Ca2AgScTe4", "space_group": "P2/m", "property": "Seebeck coefficient against doping and temperature", "of": {"carriers": "holes"}, "method": {"name": "Boltzmann equation at a constant relaxation time, on r²SCAN's bands with spin–orbit coupling and without rVV10", "program": "The DFT code and BoltzTraP2 26.3.1", "known_error": "In our tests on 18 doped crystals with gaps under 1 eV in r²SCAN, it missed 76 measured coefficients by 24 μV/K in the median, and nine in ten by under 100."}, "notes": ["BoltzTraP2 interpolated the bands from 412 k-points that symmetry leaves distinct, and misses further points near the edges by about 1 meV.", "Each mass is that of one parabolic band with as many holes and the same conductivity or Seebeck coefficient. Those are of the holes alone, and count the undoped crystal's own among them.", "The values without an axis are for grains of all orientations side by side. In so low a symmetry the axes are the conductivity's principal ones, which are found anew at each doping and temperature.", "While one sign of carrier conducts, the coefficient depends on how the relaxation time changes with energy, and not on its length. The second set of values has scattering in proportion to the density of states, which in doped crystals missed measurements by more, nearly always falling short, and sometimes had the wrong sign.", "Doping only moves the Fermi level in the static crystal's bands, which is crude at 10²¹ per cm³. Phonon drag and polarons are left out, and whether the crystal can be so doped or so heated isn't calculated.", "The remaining notes are on the crystal's structure and ground state.", "r²SCAN+rVV10 puts Cu's and Ag's filled d levels too high, so such a compound's gap is typically 0.6 to 1.1 eV too narrow, and can close."], "caution": "Some of these results are doubtful; see the notes after them.", "structure": {"cell": {"a": 7.472, "b": 4.34, "c": 7.593, "beta": 109.66}, "sites": [["Ag", "1a", 0, 0, 0], ["Ca", "1e", 0.5, 0.5, 0], ["Ca", "1g", 0.5, 0, 0.5], ["Sc", "1f", 0, 0.5, 0.5], ["Te", "2m", 0.2332, 0, 0.7359], ["Te", "2n", 0.2293, 0.5, 0.2503]], "relaxed_in": "r²SCAN+rVV10", "starting_structure": "a calculated one from the Alexandria database"}, "values": {"net_doping_per_cm3": [1e+18, 1e+19, 1e+20, 1e+21], "seebeck_coefficient_microvolt_per_K": {"300 K": [422, 233, 83, 40], "600 K": [57, 280, 157, 71], "900 K": [-27, 64, 205, 100]}, "seebeck_coefficient_with_scattering_by_density_of_states_microvolt_per_K": {"300 K": [365, 179, 41, -39], "600 K": [162, 236, 85, -39], "900 K": [33, 91, 121, -15]}, "seebeck_coefficient_by_axis_microvolt_per_K": {"best conducting": {"300 K": [424, 234, 83, 24], "600 K": [84, 282, 150, 45], "900 K": [-21, 67, 190, 70]}, "second": {"300 K": [417, 228, 80, 70], "600 K": [-81, 261, 164, 112], "900 K": [-107, -12, 223, 139]}, "third": {"300 K": [430, 241, 91, 44], "600 K": [369, 313, 182, 79], "900 K": [311, 310, 247, 120]}}, "conductivity_over_relaxation_time_1e18_per_ohm_m_s": {"300 K": [0.06, 0.59, 5.1, 26], "600 K": [0.25, 0.55, 4.4, 23], "900 K": [1.2, 1.2, 3.6, 20]}, "conductivity_over_relaxation_time_by_axis_1e18_per_ohm_m_s": {"best conducting": {"300 K": [0.12, 1.2, 10, 43], "600 K": [0.47, 1.1, 8.7, 38], "900 K": [2.1, 2.2, 6.8, 32]}, "second": {"300 K": [0.044, 0.42, 3.5, 23], "600 K": [0.22, 0.4, 3.1, 22], "900 K": [1.1, 1.1, 2.7, 20]}, "third": {"300 K": [0.017, 0.16, 1.5, 10], "600 K": [0.056, 0.17, 1.4, 9.4], "900 K": [0.23, 0.3, 1.3, 8.5]}}, "undoped_seebeck_coefficient_microvolt_per_K": {"300 K": -8, "600 K": -22, "900 K": -37}, "undoped_seebeck_coefficient_with_scattering_by_density_of_states_microvolt_per_K": {"300 K": 291, "600 K": 110, "900 K": 25}, "undoped_seebeck_coefficient_by_axis_microvolt_per_K": {"best conducting": {"300 K": 53, "600 K": 7, "900 K": -31}, "second": {"300 K": -246, "600 K": -162, "900 K": -116}, "third": {"300 K": 553, "600 K": 385, "900 K": 310}}, "undoped_conductivity_over_relaxation_time_1e18_per_ohm_m_s": {"300 K": 0.004, "600 K": 0.24, "900 K": 1.2}, "undoped_conductivity_over_relaxation_time_by_axis_1e18_per_ohm_m_s": {"best conducting": {"300 K": 0.0075, "600 K": 0.45, "900 K": 2.1}, "second": {"300 K": 0.0038, "600 K": 0.23, "900 K": 1.1}, "third": {"300 K": 0.00081, "600 K": 0.047, "900 K": 0.22}}, "undoped_carriers_of_each_sign_per_cm3": {"300 K": 3.5e+16, "600 K": 2.4e+18, "900 K": 1.4e+19}, "fermi_level_below_the_valence_band_top_eV": {"300 K": [-0.06, 0.0, 0.12, 0.34], "600 K": [-0.13, -0.06, 0.09, 0.32], "900 K": [-0.14, -0.11, 0.03, 0.28]}, "conductivity_mass_in_electron_masses": {"300 K": [0.47, 0.48, 0.55, 1.1], "600 K": [0.56, 0.57, 0.64, 1.2], "900 K": [0.74, 0.75, 0.82, 1.4]}, "seebeck_mass_in_electron_masses": {"300 K": [0.58, 0.59, 0.63, 1.4], "600 K": [0.65, 0.65, 0.7, 1.2], "900 K": [0.78, 0.79, 0.84, 1.2]}, "highest_power_factor_over_relaxation_time_1e10_W_per_m_K2_s": {"300 K": 4.2, "600 K": 12, "900 K": 21}, "doping_at_that_power_factor_per_cm3": {"300 K": 1e+21, "600 K": 7e+20, "900 K": 5e+20}, "seebeck_coefficient_at_that_power_factor_microvolt_per_K": {"300 K": 41, "600 K": 80, "900 K": 125}, "with_a_coefficient_of_at_least_100_microvolt_per_K": {"highest_power_factor_over_relaxation_time_1e10_W_per_m_K2_s": {"300 K": 4.0, "600 K": 11}, "doping_at_that_power_factor_per_cm3": {"300 K": 4e+19, "600 K": 3e+20}, "seebeck_coefficient_at_that_power_factor_microvolt_per_K": {"300 K": 138, "600 K": 100}}, "gap_of_these_bands_eV": 0.33}, "ground_state": {"method": "r²SCAN+rVV10", "program": "dft", "energy_above_hull_meV_per_atom": 85, "magnetic_order": "none"}, "notes_on_the_results": {"notes": ["The undoped crystal's own electrons and holes change the coefficient by 10 μV/K or more up to 10¹⁹ per cm³ at 600 K and up to 10²⁰ at 900 K, and the second set's often at heavier doping and lower temperature too. Those values, of which some even have their sign reversed, hang on the gap, and on giving electrons and holes the same relaxation time. r²SCAN usually makes a gap too narrow. HSE06 gives these bands a gap of 0.77 eV.", "The bands have a gap of 0.33 eV, against a gap of 0.39 eV without spin–orbit coupling.", "Within 0.3 eV of their top, the valence bands have maxima at the zone-boundary point k = (0, 0, 0.5) (one valley). Here k is in the reciprocal axes of the conventional cell. Valleys with a barrier of under 15 meV between them count as one.", "The undoped values hang on the gap, and the coefficient above all on the assumption that electrons and holes have the same relaxation time. At 300, 600 and 900 K the two sets disagree even in its sign, so the bands alone don't settle it. At 300 K they hold only for a perfect crystal, since a real one's defects can outnumber so few carriers.", "The highest power factor is sought among the dopings of 10¹⁷ to 10²¹ per cm³ that give the coefficient the carriers' own sign, and leave the Fermi level within 0.5 eV of the gap. At 300 and 600 K its coefficient is under 100 μV/K in size, so the carriers' own conduction of heat would leave a poor thermoelectric."]}, "run_times": {"this_property": ["r²SCAN single point, 2 runs (8 atoms): 13 s (48 k-points) and 27 s (168 k-points) on 4 vCPUs (Intel Xeon).", "r²SCAN single point with band energies (8 atoms, 96 k-points, bands at 145 k-points): 16 s on 16 vCPUs (Intel Xeon).", "r²SCAN single point with band energies, 2 runs (8 atoms, 96 k-points): 22 s (bands at 20 k-points) and 24 s (bands at 30 k-points) on 4 vCPUs (Intel Xeon).", "r²SCAN+SOC single point with band energies, 3 runs (8 atoms, 80 k-points): from 37 s (bands at 52 k-points) to 94 s (bands at 245 k-points) on 16 vCPUs (Intel Xeon), summing to 2.8 min.", "BoltzTraP2, band interpolation and Boltzmann transport (8 atoms, 7 bands, 412 irreducible k-points): 4 s on 4 vCPUs (AMD EPYC).", "BoltzTraP2, band interpolation and search for valleys (8 atoms, 7 bands, 412 irreducible k-points): 3 s on 4 vCPUs (AMD EPYC).", "Together these used 56 vCPU-minutes."]}}